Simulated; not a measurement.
{"formula": "Sn3Bi2As6", "space_group": "R3m", "property": "band gap", "method": {"name": "HSE06, without phonons or spin–orbit coupling, but for the values that name the coupling", "program": "dft", "known_error": "In our tests HSE06 closed several narrow gaps, of up to 0.3 eV, and an optical one of 0.75 eV. A zero can also be false where the real crystal has a lower symmetry."}, "values": {"band_gap_eV": 0.0, "band_gap_with_spin_orbit_eV": 0.0}, "structure": {"cell": {"a": 4.114, "c": 56.149}, "sites": [["Sn", "3a", 0, 0, 0], ["Sn", "3a", 0, 0, 0.0899], ["Sn", "3a", 0, 0, 0.277], ["Bi", "3a", 0, 0, 0.5502], ["Bi", "3a", 0, 0, 0.8191], ["As", "3a", 0, 0, 0.1799], ["As", "3a", 0, 0, 0.3667], ["As", "3a", 0, 0, 0.4475], ["As", "3a", 0, 0, 0.6393], ["As", "3a", 0, 0, 0.7211], ["As", "3a", 0, 0, 0.9116]], "relaxed_in": "r²SCAN+rVV10", "starting_structure": "a calculated one, made by putting other elements into a structure from the Materials Project or the Crystallography Open Database and relaxing it with the learned potential PET-OMat"}, "ground_state": {"method": "r²SCAN+rVV10", "program": "dft", "energy_above_hull_meV_per_atom": 50, "band_gap_eV": 0.0, "band_gap_with_spin_orbit_eV": 0.0, "magnetic_order": "none"}, "notes_on_the_results": {"notes": ["The valence and conduction bands overlap, by at least 0.42 eV.", "When HSE06 is made self-consistent with spin–orbit coupling, any gap is still under 0.05 eV.", "The remaining notes are on the crystal's structure and ground state.", "Spin–orbit coupling takes the ground state's density of states at the Fermi level from 0.18 to 0.23 per eV per atom."]}, "run_times": {"this_property": ["HSE06 single point with band energies (11 atoms, 64 k-points, bands at 9 k-points): 67 s on 16 vCPUs (AMD EPYC).", "HSE06+SOC single point with band energies (11 atoms, 64 k-points, bands at 4 k-points): 5.2 min on 32 vCPUs (AMD EPYC).", "Together these used 3.1 vCPU-hours."]}}